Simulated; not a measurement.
{"formula": "LaPS4", "space_group": "I4_1/acd", "property": "point defect", "of": {"defect": "N on S's site", "site": ["S", "32g", 0.0703, 0.0017, 0.8356]}, "method": {"name": "r²SCAN+rVV10 supercell at one k-point, searched from several starting structures in PBEsol, corrected for its size, and set against HSE06's band edges", "program": "VASP 6.6.1, with our DFT code for the band edges and the permittivity, and pydefect 0.10.1 for the correction", "known_error": "Twenty-four acceptors' levels were 0.26 eV from measured ones on average, and mostly too deep, and localised holes were up to 0.8 eV too deep; formation energies were 0.5 eV off for Schottky and Frenkel pairs, nearly all in halides, and a like calculation of neutral oxygen vacancies was 0.8 eV off."}, "notes": ["The remaining notes are on the crystal's structure and ground state.", "The gap in r²SCAN+rVV10 is typically 20 to 30% too narrow, by our tests."], "caution": "Some of these results are doubtful; see the notes after them.", "values": {"host_band_gap_eV": 3.54, "stable_charges": [1, 0, -1], "transition_levels": [{"charges": "+1/0", "above_valence_band_eV": null, "below_conduction_band_eV": null}, {"charges": "0/-1", "above_valence_band_eV": 0.9, "below_conduction_band_eV": 2.63, "kind": "hole localised at the defect"}], "formation_energy_with_fermi_level_at_valence_band_top_eV": {"+1": 2.22, "0": 2.38, "-1": 3.28}, "formation_energy_with_fermi_level_in_mid_gap_eV": 1.52, "growth_for_these_energies": {"favours_the_defect": "most", "chemical_potentials_from_elements_at_0_K_eV": {"N": -1.03, "S": -0.66}, "in_equilibrium_with": ["N₂ gas at 1000 K and 1 bar", "elemental P", "solid La₂S₃ from the Materials Project"]}, "unpaired_electrons": {"+1": 0, "0": 1, "-1": 0}, "capture_of_a_carrier": {"charge_before": 0, "captures": "electron", "zero_phonon_line_eV": 2.63, "relaxation_energy_eV": 0.7, "mean_phonon_energy_meV": 43, "huang_rhys_factor": 16.5, "classical_barrier_to_nonradiative_capture_eV": 1.32, "emission_peak_if_radiative_eV": 1.93, "emission_width_at_300_K_eV": 0.5}}, "structure": {"origin_choice": 2, "cell": {"a": 11.003, "c": 19.516}, "sites": [["La", "8a", 0, 0.25, 0.375], ["La", "8b", 0, 0.25, 0.125], ["P", "16e", 0.0363, 0, 0.25], ["S", "32g", 0.0703, 0.0017, 0.8356], ["S", "32g", 0.095, 0.112, 0.0018]], "relaxed_in": "r²SCAN+rVV10", "starting_structure": "a calculated one from the Materials Project"}, "ground_state": {"method": "r²SCAN+rVV10", "program": "our DFT code", "energy_above_hull_meV_per_atom": 0, "magnetic_order": "none"}, "notes_on_the_results": {"notes": ["Charges from +1 to −1 were calculated, in a supercell of 48 atoms whose images lie 11.0 Å apart. There, at one mean-value k-point, away from Γ, VASP relaxed nine defect structures with PBEsol, and then, with r²SCAN+rVV10, the best at each charge that the defect held. A relaxation stops, often at its first step in the second functional, once it is predicted to gain under 4 meV more in the first or 8 meV in the second, and that gain is counted. One that runs out of steps may have up to 50 meV left. The size correction (after Kumagai and Oba) uses a static permittivity of 9.0 to 10.7 by axis. Of two sites it is on the one that is lowest at a charge of −1, by 0.11 eV in PBEsol. Its other charges were started only there, and on another site its levels may differ.", "Aligned by the mean electrostatic potential, HSE06's valence-band top lies 0.39 eV below r²SCAN+rVV10's, and its conduction-band bottom 0.28 eV above r²SCAN+rVV10's, whose gap is 2.86 eV with the supercell's settings. Unless it is said below, a deep level stays put while those edges move, so its depth changes by that edge's shift.", "The level (+1/0) isn't settled, since if the localised hole comes out too deep, it comes out too near the valence band. The crossing (+1/−1) doesn't depend on that, and lies 0.53 eV above the valence-band top. At the level (0/−1) the hole is localised on a single N (one with 2 La and 1 P neighbours). Its energy is taken from the orbital that it empties, in the distorted cell with that orbital filled, since r²SCAN would spread it out, and moves with the valence-band top from r²SCAN to HSE06.", "At a charge of −1, it has 1 P at 1.59 Å and 2 La at 2.45 to 2.47 Å, where S had 1 P at 2.04 Å and 2 La at 2.94 to 2.98 Å, and lies 0.6 Å off the site. At a charge of +1, it has 1 S at 1.66 Å, 1 P at 1.67 Å and 1 La at 2.54 Å, where S had 1 P at 2.04 Å and 2 La at 2.94 to 2.98 Å (of which 1 La is now 3.83 Å away), and lies 0.6 Å off the site, and one S atom has moved 2.1 Å towards the defect's site. At a charge of 0 the defect has the localised hole. 57% of its orbital is on one N, with 17% on one S nearby. The N's bond to P, of 1.59 Å, lengthens by 0.03 Å, and its 2 bonds to La, of 2.45 to 2.47 Å, lengthen by 0.21 Å.", "At a charge of 0 the defect can capture an electron from the conduction-band bottom, which frees 2.63 eV. The atoms then move, by 3.7 amu^½ Å in mass-weighted distance, and give 0.70 eV to phonons, so the emission peaks at 1.93 eV. Of that relaxation, 0.19 eV is the correction for the cell's size, mostly for the ions' polarisation beyond it. The motion and its forces are only those within the cell. By the forces that set off that motion, the phonons' mean energy is 43 meV, and so the Huang–Rhys factor is 17. That makes the band 0.41 eV wide at half its height in the cold, and 0.50 eV at 300 K. The two states' parabolas cross 1.3 eV up, which is the classical barrier to capture without light. Any error in HSE06's gap passes into these energies. Stiff modes rule the phonons' mean energy, so the Huang–Rhys factor is a lower bound. The electron is taken from its band's edge, though by this method it first traps itself in this crystal, by perhaps 0.23 eV, which would lower the zero-phonon line by as much. In our tests in GaN, this method's emission peaks were 0.15 to 0.9 eV too low.", "Much of the conduction-band bottom lies on La, whose 4f levels r²SCAN+rVV10 misplaces, so the defect's levels are less sure than usual.", "By this method a hole also traps itself in the perfect crystal, by 0.26 eV, so no more than the rest of its depth binds it to the defect.", "These numbers aren't settled, and are only for information. Counted from the valence-band top, the runs put the level (+1/0) at 0.16 eV.", "N₂ is taken as no richer than at 1000 K and 1 bar, and all else is at 0 K. With the Fermi level less than 0.25 eV below the conduction-band bottom its energy is below zero, so it would form until it had pushed the Fermi level back.", "Only the nearest neighbours are listed, so longer bonds may be left out. HSE06 often makes so wide a gap too narrow, by a few tenths of an eV or, in the widest, by over 2 eV, so levels may lie further from one edge or both than is given, and one just inside the true gap may be missed. The edges' error also passes into the formation energies of charged states, and of those with a shallow or localised carrier.", "The remaining notes are on the crystal's structure and ground state.", "Learned potentials relaxed some other structures of this formula and put them higher, and DFT didn't calculate them, so one may still be lower."]}, "run_times": {"this_property": ["Our DFT code, r²SCAN single point (48 atoms, 2×2×2 k-mesh): 24 s on 4 vCPUs (AMD EPYC).", "Our DFT code, r²SCAN single point (48 atoms, 32 k-points): 17 s on 16 vCPUs (AMD EPYC).", "Our DFT code, r²SCAN single point with band energies, 4 runs (48 atoms): from 15 s (2×2×2 k-mesh, bands at 11 k-points) to 32 s (2×2×2 k-mesh, bands at 32 k-points) on 16 vCPUs (AMD EPYC), summing to 81 s.", "Our DFT code, HSE06 single point with band energies (48 atoms, 9 k-points, bands at 2 k-points): 6.1 min on 32 vCPUs (AMD EPYC).", "Our DFT code, r²SCAN DFPT Γ-point phonons, permittivity and Born charges with their ground state (48 atoms, 16 k-points, further k-points of its own for the field's response): 2.8 min on 16 vCPUs (AMD EPYC).", "pydefect, finite-size charge corrections, 17 runs: 2 to 3 s each on 4 vCPUs (AMD EPYC), summing to 38 s.", "Its runs, timed or not, include those on the perfect crystal, and any on an element, but not those behind its hull of competing phases."]}}